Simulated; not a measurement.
{"formula": "Li4FeO(PO4)2", "space_group": "C2/m", "property": "orbital make-up of the electronic states", "method": {"name": "r²SCAN+U (U = 2.5 eV on Fe), with Löwdin's projections of the states", "program": "our DFT code", "known_error": "In our tests on eleven compounds of Cr to Ni, VASP's U, which acts on other orbitals than our DFT code's, gave the d states 1 to 9 points more of the valence edge, in one made the lowest empty state another band's, and moved the d states' centre up by up to 0.4 eV and the anion's p down by up to 0.6 in the five where those were compared, while another choice of orbitals often changes a share by 10 to 60% of itself."}, "notes": ["Our DFT code projects the states on free atoms' orbitals, made orthogonal by Löwdin's method, and our own script averages over energy, so counts and shares are approximate.", "A shell's centre is the mean energy of the middle 80% of its filled states, over all its element's atoms, and its marks are the means around their 10% and 90% points. Its count includes its share of the bonds, so a formally empty shell has one too.", "What a shell has below the lowest energy that is counted, as in the 2s bands of N, O and F, is left out, so its count can be short.", "Energies are from the Fermi level, and states are counted down to −12 eV. A shell may have gaps between its marks, so its centre is a mean and needn't be a level. Weight in a distant band can pull a mark far out, and the centre too.", "The U lowers the filled states of the shell that it acts on and raises the empty ones, so these figures depend on its size.", "Densities of states are of both spins, and are converged to about 5%, except beside narrow peaks and in dips. Those at the Fermi level are averaged over about 0.1 eV, so beside a steep edge they take in its tail.", "The rest of the states lies in shells that aren't named, such as most elements' outer s, or in no orbital, as between the atoms. Most metals' empty p shells aren't projected on, so their neighbours' counts and shares take in part of that weight.", "The remaining notes are on the crystal's structure and ground state.", "r²SCAN+U can choose the wrong magnetic order, or give one to a crystal that really has none."], "caution": "The crystal's structure or ground state is in some doubt; see the notes after the results.", "structure": {"cell": {"a": 14.255, "b": 6.642, "c": 6.962, "beta": 91.53}, "sites": [["Li", "4e", 0.25, 0.25, 0], ["Li", "4h", 0, 0.2406, 0.5], ["Li", "4i", 0.1018, 0, 0.7294], ["Li", "4i", 0.3712, 0, 0.7994], ["Fe", "4f", 0.25, 0.25, 0.5], ["P", "4i", 0.1235, 0, 0.2036], ["P", "4i", 0.399, 0, 0.2546], ["O", "4i", 0.0342, 0, 0.3174], ["O", "4i", 0.1207, 0, 0.9875], ["O", "4i", 0.2361, 0, 0.5976], ["O", "4i", 0.343, 0, 0.0648], ["O", "4i", 0.4952, 0, 0.7468], ["O", "8j", 0.1272, 0.3085, 0.6254], ["O", "8j", 0.1823, 0.1931, 0.259]], "relaxed_in": "r²SCAN+U (U = 2.5 eV on Fe)", "starting_structure": "a calculated one from the Materials Project"}, "values": {"filled_shells": {"Fe 3d": {"electrons_per_atom": 5.6, "centre_eV": -6.08, "lower_mark_eV": -7.9, "upper_mark_eV": -2.3}, "P 3p": {"electrons_per_atom": 1.1, "centre_eV": -5.15, "lower_mark_eV": -6.6, "upper_mark_eV": -2.7}, "O 2p": {"electrons_per_atom": 5.1, "centre_eV": -3.03, "lower_mark_eV": -6.5, "upper_mark_eV": -0.9}}, "states_at_the_fermi_level_per_eV_per_atom": 0.11, "mean_states_per_eV_per_atom_in_ranges_from_the_fermi_level": {"−1.5 to 0 eV": 0.51, "−0.3 to 0 eV": 0.15, "0 to 0.3 eV": 0.061, "0 to 1.5 eV": 0.037}, "shares_at_the_fermi_level_percent": {"O 2p": 81, "Fe 3d": 16, "the rest": 3}, "states_at_the_fermi_level_per_eV_per_atom_of_its_element": {"Fe 3d": 0.29, "P 3p": 0.001, "O 2p": 0.16}}, "ground_state": {"method": "r²SCAN+U", "program": "our DFT code", "energy_above_hull_meV_per_atom": 69, "magnetic_order": "ferromagnetic", "kind_of_order_is_decided_in_this_method": false}, "notes_on_the_results": {"notes": ["Within 1.5 eV of the Fermi level the density of states, per eV and atom and averaged over about 0.1 eV, is highest (1.01) at −0.85 eV. It stays above half of that from −1.63 to −0.63 eV, which reaches beyond those 1.5 eV. Within 1.5 eV of the Fermi level it is lowest (0.015) at +0.75 eV.", "The remaining notes are on the crystal's structure and ground state.", "The magnetic order is undecided, since the lowest states are too close to rank with confidence.", "The electrons with a U may settle in several states, and this is the lowest that a search found in this cell.", "The crystal comes out as a metal with its U, which suits insulators: a U favours moments, and an order of charges or orbitals that would open a gap can be missed."]}, "run_times": {"this_property": ["Our DFT code, r²SCAN+U single point with density of states (32 atoms, 180 k-points, 1,210-point k-mesh for the density of states, spin-polarised): 4.5 min on 16 vCPUs (Intel Xeon)."]}}